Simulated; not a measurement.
{"formula": "PtHg2", "space_group": "P4/mmm", "property": "sound speeds, the Debye temperature, and rough estimates of the thermal conductivity", "method": {"name": "Christoffel's equation for sound, starting from the crystal as relaxed in BEEF-vdW", "program": "VASP 6.6.1", "run_in": "BEEF-vdW", "by_quantity": ["Debye temperature, longitudinal speed of sound, transverse speed of sound: BEEF-vdW, from the elastic constants"], "in_general": "The elastic constants, from strained cells in the ground state's own method, give the speeds and the Debye temperature. Cahill's model gives the conductivity of a glass, and Slack's formula a rough one for the crystal, with no scattering calculated and the anharmonicity guessed from Poisson's ratio. In our test on 51 measured crystals, with r²SCAN's elastic constants, Slack's was typically off by a factor of 2.6, either way. The ground state's own program gives the stresses. Our own scripts fit the elastic constants to them, and apply the published formulas."}, "values": {"longitudinal_sound_speed_of_a_polycrystal_in_km/s": 2.66, "shear_sound_speed_of_a_polycrystal_in_km/s": 1.25, "Debye_mean_of_the_sound_speeds_in_km/s": 1.37, "highest_sound_speed_in_any_direction_in_km/s": 3.34, "lowest_sound_speed_in_any_direction_in_km/s": 0.81, "acoustic_impedance_of_a_polycrystal_in_MRayl": 36.4, "Debye_temperature_from_the_elastic_constants_in_K": 141, "least_lattice_thermal_conductivity_at_300_K_by_Cahill's_model_in_W/(m_K)": 0.34, "lattice_thermal_conductivity_at_300_K_by_Slack's_formula_in_W/(m_K)": null}, "structure": {"cell": {"a": 4.893, "c": 3.021}, "sites": [["Pt", "1a", 0, 0, 0], ["Hg", "2e", 0, 0.5, 0.5]], "relaxed_in": "BEEF-vdW", "starting_structure": "a measured one from the Crystallography Open Database"}, "notes_on_the_results": {"notes": ["Sound, from the elastic constants by VASP's BEEF-vdW: in a polycrystal 2.66 km/s lengthwise and 1.25 in shear, from a bulk modulus of 68.5 GPa, a shear modulus of 21.3 GPa and a density of 13.69 g/cm³. Its acoustic impedance is 36.4 MRayl.", "The three waves' speeds in km/s are 2.79, 1.15 and 0.81 along a; 3.34, 1.15 and 1.15 along c. Over all directions they range from 0.81 to 3.34.", "Debye temperature: 141 K, from a mean speed of 1.37 km/s, which is over the single crystal's directions and weights the slowest waves most.", "Cahill's model gives 0.34 W/(m K) at 300 K for the conductivity that its lattice would have as a glass, which is roughly the least that it could have.", "In BEEF-vdW it is a metal, whose electrons carry and scatter heat, so Slack's estimate is left out."]}, "run_times": {"this_calculation": ["The learned potential PET-OMat, finite-difference Hessian to precondition DFT's relaxation, 4 runs (3 atoms): 1 s each on 4 vCPUs (Intel Xeon), summing to 4 s.", "VASP, BEEF-vdW relaxation in a fixed cell for the elastic constants, 4 runs (3 atoms, 5,400 k-points, 1 step): 3.5 to 6.2 min each on 16 vCPUs, summing to 19 min.", "Together these used 5.2 vCPU-hours."]}}